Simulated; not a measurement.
{"title": "HF breaking the Si–Si back bond of (*Si)₂(*SiH)Si(NH₂), with H₂O as the proton's relay, on Si(100)-(2×1), with one NH₂ and one H on each dimer, and every NH₂ on the same side of the row", "sort": "cleavage of a back bond", "process": "chemical etching, by neutral molecules or atoms in a vacuum, with no ions, light or solvent", "equation": "(*Si)₂(*SiH)Si(NH₂) + HF(g) + H₂O(g) → (*Si)(*SiH)SiF(NH₂) + *SiH + H₂O(g)", "notation": "A star marks an atom that is bound to the rest of the solid, a dot a dangling bond, and (g) one molecule or atom in the gas.", "surface": "Si(100)-(2×1), with one NH₂ and one H on each dimer, and every NH₂ on the same side of the row.", "molecules": ["HF, hydrogen fluoride", "H₂O, water"], "series": [{"series": "A molecule breaks one of a surface atom's bonds (the proton's relay: H₂O; the surface: Si(100)-(2×1), with one NH₂ and one H on each dimer, and every NH₂ on the same side of the row; the site: 1; the bond: to *Si (a back bond); the atom's end groups: (NH₂); the atom's bonds to the solid: 3)", "what_changes": "the etchant", "here": "HF"}, {"series": "A molecule breaks one of a surface atom's bonds (the etchant: HF; the surface: Si(100)-(2×1), with one NH₂ and one H on each dimer, and every NH₂ on the same side of the row; the site: 1; the bond: to *Si (a back bond); the atom's end groups: (NH₂); the atom's bonds to the solid: 3)", "what_changes": "the proton's relay", "here": "H₂O"}, {"series": "A molecule breaks one of a surface atom's bonds (the etchant: HF; the proton's relay: H₂O; the surface: Si(100)-(2×1), with one NH₂ and one H on each dimer, and every NH₂ on the same side of the row; the site: 1; the atom's end groups: (NH₂); the atom's bonds to the solid: 3; the kind of bond: one to the solid)", "what_changes": "the bond", "here": "to *Si (a back bond)"}, {"series": "A molecule breaks one of a surface atom's bonds (the etchant: HF; the proton's relay: H₂O; the atom's end groups: (NH₂); the atom's bonds to the solid: 3; the kind of bond: one to the solid)", "what_changes": "the surface and its site, and where an atom has unlike bonds the one that breaks", "here": "Si(100)-(2×1), with one NH₂ and one H on each dimer, and every NH₂ on the same side of the row; site 1; (*Si)₂(*SiH)Si(NH₂); bond to *Si (a back bond)"}], "method": {"slab": "The slab was cut from the bulk crystal, with 7 atomic layers and an H-capped back. The lowest 2 layers and their H are held. The top's arrangement is the lowest in DFT of several that annealing with the learned potential PET-MAD-S proposed. For this record DFT relaxed all but the 32 held atoms of the slab's 88 (Si₅₆N₄H₂₈), in a periodic cell of 10.87 by 10.87 Å at 90° (1.18 nm²) that is 25 Å high. The cell's sides and the held atoms' places were set beforehand, with our DFT code, another plane-wave PAW code.", "dft": "Plane-wave PAW DFT in VASP 6.6.1, with a cutoff of 500 eV, a 2×2 mesh of k-points shifted from Γ by 0.5 and 0.5 of a step, Gaussian smearing of 0.01 eV and a dipole correction. Each gas is one molecule in a box, at the same cutoff. The PAW datasets are VASP's F_GW_new, H_GW, N_GW_new, O_GW_new and Si, whose projectors are applied in real space on slabs. Structures were converged on r²SCAN+rVV10's own forces, to 0.03 eV/Å unless a doubt says otherwise, by our optimiser, in which a learned potential only chooses the next point. Each energy is then a single point from a fresh start, with its total moment held at a whole number. Where a closed shell on a slab had orbitals that polarise easily, or a narrow gap, a start with opposed moments was tried too, and a triplet if that won, if the gap was narrow or, in r²SCAN+rVV10, if one atom had filled and empty levels close together. A molecule with a small gap was tried at other total moments. Other methods began from r²SCAN+rVV10's moments, and on a slab kept an open shell's total. The lowest state is given, and that search can miss a lower one. The values in HSE06-D3(BJ), rev-vdW-DF2 and RPBE are such single points on r²SCAN+rVV10's structures, and not those methods' own minima or saddles. RPBE has no dispersion term, so can put a state that dispersion binds, as it does a large adsorbed molecule, far too high. Short launches in RPBE start each run, seed its spins, and print the charges of r²SCAN+rVV10's orbitals, which they then hold still. Their energies and forces, of which VASP can warn, aren't used. HSE06's exact exchange is on VASP's coarser grid (PRECFOCK = Fast), which by an estimate puts about 1% of such cases off by 0.02 to 0.05 eV, or over 10% of a small value.", "search": "Paths were searched with the potential PET-MAD (PET-MAD-S 1.6, learned from r²SCAN without spin), with D3(BJ) added. From 2 choices of reacting atoms it relaxed 208 poses with the bonds half made, tried to climb from 27 of them to saddles, and drove the bonds from 42 other starts, and found 3 paths, repeats included. 3 of the lowest paths were then tried in DFT. The record gives one that runs downhill from the gas if there is one, and otherwise the lowest, preferring those without side reactions. Each saddle has a negative curvature in DFT, and was followed down on both sides. A lower path, or another reaction altogether, may exist. Any barrier between the gas and the path's start wasn't searched for in DFT. Beside those counts, a second search from 40 new starts, with another learned potential, offered DFT no further path. The lowest product was also sought by a second search, from new starts. Adsorbed forms were then sought again, by 350 relaxations on PET-MAD, this time also keeping those in which a proton passes to a base. Some began on the nearby NH₂ groups, which was only tried for hydrogen halides. DFT relaxed none of the new forms. DFT also relaxed an adsorbed form that an earlier search had met on this surface, for this step or another. That gave the adsorbed complex.", "clusters": "A value “on a cluster” is the slab's in HSE06-D3(BJ), plus the named method's less HSE06-D3(BJ)'s on H20FNOSi9, which is cut from each structure around the reacting atoms, with H on its 13 cut bonds. A gas is its own cluster. Those runs are PySCF's, all-electron and scalar-relativistic (X2C), with density fitting and no counterpoise correction. The functionals are in x2c-TZVPPall with added diffuse functions, and the VV10 and rVV10 terms are evaluated on densities that were converged without them. Whatever the cluster leaves out, such as most of a molecule's binding by dispersion, stays the hybrid's. As a test of the cut, the change from r²SCAN+rVV10 to HSE06-D3(BJ) in the barrier differs by 0.00 eV between cluster and slab, or 0% of that value. In six steps of deposition, ωB97M-V's values on a cluster lay a mean 0.07 eV (6%) from its values on the whole slab in our DFT code, mostly binding more, and 0.19 eV (25%) for one adsorption.", "zero_point_terms": "They are harmonic, from the vibrations of 16 atoms at and around the reacting bonds, with all the others held. DFT's are from central differences of 0.03 Å, which soften the turning of an X–H, so that a free H₂'s or HF's reads up to about 200i cm⁻¹. "}, "known_errors": ["Where 17 saddles from the same search were set against experiments, mostly for small molecules on silicon and metals, r²SCAN+rVV10's energy from the gas was off by 0.38 eV on average (70% of their mean size), and too low in 16. Against seven measured activation energies of eliminations from silanes, halodisilanes and germanes in the gas, r²SCAN+rVV10 with zero-point terms was off by 0.18 eV on average (8%), and missed our mark on the changes between like reactions (0.28 eV off, or about 100% of their mean size). On those molecules ωB97M-V (7%) and CCSD(T) (5%) met our marks. The highest step of one atom's removal didn't predict the measured activation energies of eight whole etches of Si and SiO₂, and missed our mark. Three of those, all by halogens or their atoms, had a stage for which no path to a stable product was found, and the other five were off by 0.8 eV on average (about 80%). These checks, and any counts of repeated searches, are from calculations in our DFT code, another code. The quickest 26 of 28 steps that were searched afresh in both codes had the same sort of outcome, though in one a search found only a part of the path. Their r²SCAN+rVV10 barriers and other energies differed by a mean 0.018 eV (under 2%), and by at most 0.05 eV but for two reaction energies (0.13 and 0.28 eV), whose searches probably found different products. The other 2 weren't compared.", "In a random 44 steps with a whole barrier, a harder search from another seed moved that by a mean 0.04 eV (3%), and lowered no highest saddle by over 0.05 eV, but in two it found only a barrier 0.3 or 0.5 eV (5 or 48%) higher. Of eight with a partial or stray path, it lowered one by 1.05 eV (75% of those barriers' mean). Of 11 with no barrier, it gave a saddle in one. ", "Energies are electronic ones, extrapolated to no smearing, with no zero-point, thermal or entropy terms and no spin–orbit coupling. They hold for this slab and coverage, and the slab's size wasn't varied for this case.", "A lower adsorbed form may still lie nearby. "], "reacting_bonds": {"mechanism_searched": "The reacting Si atom gains F, and the Si atom from which it parts gains H. The proton goes by way of H₂O, which takes it and gives up one of its own.", "site_and_mechanism": "by a relay", "bonds_to_form": ["Si49–F89", "O91–H90", "Si48–H92"], "bonds_to_break": ["F89–H90", "O91–H92", "Si49–Si48"]}, "outcome": "One saddle was found on the path.", "values": [{"quantity": "barrier", "definition": "The energy of the saddle less that of the adsorbed complex. The path itself starts 0.27 eV above the latter, and no barrier between those two was calculated.", "eV": {"r²SCAN+rVV10": 2.08, "HSE06-D3(BJ)": 2.35, "rev-vdW-DF2": 1.97, "RPBE": 2.28, "ωB97M-V on a cluster": 2.37}, "agreement": "The slab's 3 methods with dispersion span 0.38 eV, or 18% of r²SCAN+rVV10's value.", "zero_point_term_to_add_eV": {"r²SCAN+rVV10": -0.21}}, {"quantity": "saddle's energy from the gas", "definition": "The energy of the saddle less that of the reactants apart. It's negative where the saddle lies below the gas's level.", "eV": {"r²SCAN+rVV10": 0.63, "HSE06-D3(BJ)": 1.02, "rev-vdW-DF2": 0.6, "RPBE": 1.68, "ωB97M-V on a cluster": 1.09}, "agreement": "The slab's 3 methods with dispersion agree on the sign, and span 0.42 eV, or 67% of r²SCAN+rVV10's value. RPBE, without dispersion, has the same sign as r²SCAN+rVV10.", "zero_point_term_to_add_eV": {"r²SCAN+rVV10": -0.02}}, {"quantity": "reverse barrier", "definition": "The energy of the saddle less that of the path's end.", "eV": {"r²SCAN+rVV10": 1.78, "HSE06-D3(BJ)": 1.9, "rev-vdW-DF2": 1.57, "RPBE": 1.85, "ωB97M-V on a cluster": 2.19}, "agreement": "The slab's 3 methods with dispersion span 0.33 eV, or 19% of r²SCAN+rVV10's value.", "zero_point_term_to_add_eV": {"r²SCAN+rVV10": -0.12}}, {"quantity": "adsorption energy", "definition": "The energy of the adsorbed complex less that of the reactants apart. It's negative where the gas binds, before it reacts. Only places near the reacting sites were searched.", "eV": {"r²SCAN+rVV10": -1.44, "HSE06-D3(BJ)": -1.33, "rev-vdW-DF2": -1.37, "RPBE": -0.59, "ωB97M-V on a cluster": -1.28}, "agreement": "The slab's 3 methods with dispersion agree on the sign, and span 0.11 eV, or 8% of r²SCAN+rVV10's value. RPBE, without dispersion, has the same sign as r²SCAN+rVV10.", "zero_point_term_to_add_eV": {"r²SCAN+rVV10": 0.19}}, {"quantity": "reaction energy", "definition": "The energy of the products apart less that of the reactants apart. It's negative where the step releases energy. The surface after was relaxed from this path's end, and may not be in its lowest form.", "eV": {"r²SCAN+rVV10": -0.78, "HSE06-D3(BJ)": -0.55, "rev-vdW-DF2": -0.65, "RPBE": -0.2, "ωB97M-V on a cluster": -0.77}, "agreement": "The slab's 3 methods with dispersion agree on the sign, and span 0.23 eV, or 29% of r²SCAN+rVV10's value. RPBE, without dispersion, has the same sign as r²SCAN+rVV10.", "zero_point_term_to_add_eV": {"r²SCAN+rVV10": 0.03}}, {"quantity": "reaction energy to the lowest product found", "definition": "The same equation's energy, to the lowest product of a separate search over sites and conformers, which a learned potential proposed and DFT relaxed. No path to that product was calculated. This case's series take this value. Its route or site: by a relay. In it Si41 is bonded to H92, Si37, Si34 and Si50; Si49 is bonded to F89, N73, Si52 and Si48; F89 is bonded to Si49; H92 is bonded to Si41.", "eV": {"r²SCAN+rVV10": -0.95, "HSE06-D3(BJ)": -0.7, "rev-vdW-DF2": -0.81, "RPBE": -0.33}, "agreement": "The slab's 3 methods with dispersion agree on the sign, and span 0.25 eV, or 26% of r²SCAN+rVV10's value. RPBE, without dispersion, has the same sign as r²SCAN+rVV10."}, {"quantity": "reaction energy before anything leaves", "definition": "The energy of the path's end less that of the reactants apart.", "eV": {"r²SCAN+rVV10": -1.15, "HSE06-D3(BJ)": -0.89, "rev-vdW-DF2": -0.97, "RPBE": -0.17, "ωB97M-V on a cluster": -1.1}, "agreement": "The slab's 3 methods with dispersion agree on the sign, and span 0.26 eV, or 23% of r²SCAN+rVV10's value. RPBE, without dispersion, has the same sign as r²SCAN+rVV10.", "zero_point_term_to_add_eV": {"r²SCAN+rVV10": 0.1}}, {"quantity": "desorption energy of what leaves", "definition": "The energy of the products apart less that of the path's end. It includes the surface's relaxation afterwards, and no barrier to it was searched for. In r²SCAN+rVV10 its surface after the step lies 0.17 eV above the lowest product found, so a better way to the gas may need up to that much less.", "eV": {"r²SCAN+rVV10": 0.37, "HSE06-D3(BJ)": 0.34, "rev-vdW-DF2": 0.31, "RPBE": -0.03, "ωB97M-V on a cluster": 0.33}, "agreement": "The slab's 3 methods with dispersion agree on the sign, and span 0.06 eV, or 16% of r²SCAN+rVV10's value.", "zero_point_term_to_add_eV": {"r²SCAN+rVV10": -0.07}}], "rate_constants": {"about": "log₁₀ of rates in s⁻¹ over one saddle at one site, by harmonic transition-state theory. Each takes its method's energies, and r²SCAN+rVV10's quantum vibrations of the atoms that the zero-point terms cover, with those under 50 cm⁻¹ raised to that. The spread is that of the methods with dispersion. It isn't the whole error, since tunnelling, other paths, anharmonic motion and the other atoms' entropy are left out. None is given where a barrier is too low for the theory, or from a molecule that the method binds by under 3kT. They haven't been checked against measurements, and aren't rates of growth or etching.", "tables": [{"of": "From the adsorbed complex over the saddle. The molecule can desorb instead, so this doesn't rank gases by how readily they react.", "rates": [{"celsius": 25, "log10_per_second": {"r²SCAN+rVV10": -19.0, "HSE06-D3(BJ)": -23.6, "rev-vdW-DF2": -17.3, "RPBE": -22.4, "ωB97M-V on a cluster": -23.9}, "spread_in_decades": 6.6}, {"celsius": 250, "log10_per_second": {"r²SCAN+rVV10": -5.3, "HSE06-D3(BJ)": -7.9, "rev-vdW-DF2": -4.3, "RPBE": -7.2, "ωB97M-V on a cluster": -8.1}, "spread_in_decades": 3.8}, {"celsius": 600, "log10_per_second": {"r²SCAN+rVV10": 2.1, "HSE06-D3(BJ)": 0.6, "rev-vdW-DF2": 2.7, "RPBE": 1.0, "ωB97M-V on a cluster": 0.4}, "spread_in_decades": 2.3}]}, {"of": "Backwards from the path's end over the saddle. The molecule can desorb instead, so this doesn't rank gases by how readily they react.", "rates": [{"celsius": 25, "log10_per_second": {"r²SCAN+rVV10": -16.0, "HSE06-D3(BJ)": -18.1, "rev-vdW-DF2": -12.5, "RPBE": null, "ωB97M-V on a cluster": -22.9}, "spread_in_decades": 10.4}, {"celsius": 250, "log10_per_second": {"r²SCAN+rVV10": -4.1, "HSE06-D3(BJ)": -5.3, "rev-vdW-DF2": -2.0, "RPBE": null, "ωB97M-V on a cluster": -8.0}, "spread_in_decades": 6.0}, {"celsius": 600, "log10_per_second": {"r²SCAN+rVV10": 2.3, "HSE06-D3(BJ)": 1.6, "rev-vdW-DF2": 3.5, "RPBE": null, "ωB97M-V on a cluster": -0.1}, "spread_in_decades": 3.6}]}]}, "states": {"about": "All of these are r²SCAN+rVV10's, unless a key names another method. An atom's number is its place in the cell, and a bonded neighbour is any atom within about 1.3 times the sum of the covalent radii, which at a saddle can be a mere contact. Energies count from the surface before the step, with any arriving gas far away. An imaginary wavenumber is from DFT's curvature along a direction that the optimiser's model gave, so its size is roughly a lower limit. Stiff vibrations are the harmonic ones above 1300 cm⁻¹, of the atoms around the reacting bonds alone. A slab's gap and edges are those of the whole thin slab at its k-points, surface states and underside included, so they aren't the material's own. Those points omit Γ, so they can overstate even the slab's gap, and serve only to compare states. Where a molecule has no bound empty level, its LUMO is a state of its box. The dipole is the whole cell's, and is positive where its positive end is on top. Bader's charges are left out where their basins were doubtful, and on a slab with covalent bonds between like atoms, where their signs can mislead. Hirshfeld's are on another scale, and are usually several times smaller. ", "in_order": [{"state": "the surface before the step", "is": "a minimum", "lengths_Å": {"Si49–Si48": 2.37}, "stiff_vibrations_per_cm": [1567, 2123, 3480, 3566], "bonded_neighbours_Å": {"Si48": "Si36 2.35, Si56 2.36, Si49 2.37, Si33 2.38", "Si49": "N73 1.74, Si41 2.36, Si48 2.37, Si52 2.42"}, "hirshfeld_charges_e": {"Si48": -0.02, "Si49": 0.15}, "gap_eV": {"r²SCAN+rVV10": 1.52, "HSE06-D3(BJ)": 1.96}, "band_edges_from_the_vacuum_eV": {"r²SCAN+rVV10": {"highest_filled": -4.53, "lowest_empty": -3.02}, "HSE06-D3(BJ)": {"highest_filled": -4.82, "lowest_empty": -2.86}}, "dipole_e_Å": 0.43}, {"state": "the first arriving gas", "is": "a molecule of HF", "lengths_Å": {"F89–H90": 0.92}, "stiff_vibrations_per_cm": [4055], "bonded_neighbours_Å": {"F89": "H90 0.92", "H90": "F89 0.92"}, "hirshfeld_charges_e": {"F89": -0.22, "H90": 0.22}, "homo_lumo_gap_eV": {"r²SCAN+rVV10": 9.72, "HSE06-D3(BJ)": 10.73}}, {"state": "the second arriving gas", "is": "a molecule of H₂O", "lengths_Å": {"O91–H92": 0.96}, "stiff_vibrations_per_cm": [1629, 3778, 3882], "bonded_neighbours_Å": {"O91": "H92 0.96, H93 0.96", "H92": "O91 0.96"}, "hirshfeld_charges_e": {"O91": -0.31, "H92": 0.15}, "homo_lumo_gap_eV": {"r²SCAN+rVV10": 7.19, "HSE06-D3(BJ)": 7.95}}, {"state": "the adsorbed complex", "is": "a minimum off the path, the lowest that was found with the gas whole, which may lie at another site", "energy_eV": -1.44, "lengths_Å": {"O91–H90": 3.2, "F89–H90": 1.02, "O91–H92": 0.96, "H90–N73": 1.49, "H93–N76": 1.83}, "stiff_vibrations_per_cm": [1560, 1642, 2144, 2248, 3222, 3333, 3476, 3804], "bonded_neighbours_Å": {"N73": "H74 1.02, H75 1.03, Si49 1.78", "N76": "H78 1.01, H77 1.02, Si50 1.76", "F89": "H90 1.02", "H90": "F89 1.02", "O91": "H92 0.96, H93 0.99", "H92": "O91 0.96", "H93": "O91 0.99"}, "hirshfeld_charges_e": {"N73": -0.23, "N76": -0.27, "F89": -0.25, "H90": 0.09, "O91": -0.27, "H92": 0.13, "H93": 0.1}, "gap_eV": {"r²SCAN+rVV10": 1.55, "HSE06-D3(BJ)": 2.0}, "dipole_e_Å": 0.29}, {"state": "the path's start", "is": "a minimum", "energy_eV": -1.17, "lengths_Å": {"Si49–F89": 4.13, "O91–H90": 1.48, "Si48–H92": 3.79, "F89–H90": 0.98, "O91–H92": 1.0, "Si49–Si48": 2.39}}, {"state": "the saddle", "is": "a saddle", "energy_eV": 0.63, "lengths_Å": {"Si49–F89": 3.0, "O91–H90": 1.1, "Si48–H92": 1.69, "F89–H90": 1.28, "O91–H92": 1.57, "Si49–Si48": 2.72}, "angles_deg": {"H90–F89–Si49": 73, "Si48–Si49–F89": 94, "F89–H90–O91": 169, "H92–O91–H90": 91, "O91–H92–Si48": 140, "Si49–Si48–H92": 44}, "imaginary_wavenumber_per_cm": 913, "stiff_vibrations_per_cm": [1494, 1574, 1702, 2124, 3432, 3588, 3728], "bonded_neighbours_Å": {"Si48": "H92 1.69, Si56 2.36, Si36 2.37, Si33 2.39, Si49 2.72", "Si49": "N73 1.71, Si41 2.33, Si52 2.38, Si48 2.72", "F89": "none", "H90": "O91 1.10", "O91": "H93 0.97, H90 1.10", "H92": "Si48 1.69"}, "hirshfeld_charges_e": {"Si48": 0.04, "Si49": 0.21, "F89": -0.3, "H90": 0.08, "O91": -0.23, "H92": 0.0}, "gap_eV": {"r²SCAN+rVV10": 1.58, "HSE06-D3(BJ)": 2.02}, "dipole_e_Å": 0.27}, {"state": "the path's end", "is": "a minimum", "energy_eV": -1.15, "lengths_Å": {"Si49–F89": 1.63, "O91–H90": 0.97, "Si48–H92": 1.49, "F89–H90": 1.9, "O91–H92": 3.7, "Si49–Si48": 3.64}, "stiff_vibrations_per_cm": [1561, 1618, 2109, 2159, 3492, 3580, 3719, 3807], "bonded_neighbours_Å": {"Si48": "H92 1.49, Si36 2.34, Si33 2.35, Si56 2.35", "Si49": "F89 1.63, N73 1.74, Si52 2.39, Si41 2.43", "F89": "Si49 1.63", "H90": "O91 0.97", "O91": "H93 0.96, H90 0.97", "H92": "Si48 1.49"}, "hirshfeld_charges_e": {"Si48": 0.05, "Si49": 0.3, "F89": -0.16, "H90": 0.12, "O91": -0.27, "H92": -0.09}, "gap_eV": {"r²SCAN+rVV10": 1.61, "HSE06-D3(BJ)": 2.07}, "dipole_e_Å": 0.24}, {"state": "the surface after the step", "is": "a minimum", "lengths_Å": {"Si49–F89": 1.62, "Si48–H92": 1.49, "Si49–Si48": 3.6}, "stiff_vibrations_per_cm": [1560, 2100, 2150, 3493, 3581], "bonded_neighbours_Å": {"Si48": "H92 1.49, Si36 2.33, Si33 2.34, Si56 2.35", "Si49": "F89 1.62, N73 1.74, Si52 2.40, Si41 2.44", "F89": "Si49 1.62", "H92": "Si48 1.49"}, "hirshfeld_charges_e": {"Si48": 0.05, "Si49": 0.3, "F89": -0.19, "H92": -0.09}, "gap_eV": {"r²SCAN+rVV10": 1.65, "HSE06-D3(BJ)": 2.1}, "band_edges_from_the_vacuum_eV": {"r²SCAN+rVV10": {"highest_filled": -4.59, "lowest_empty": -2.94}, "HSE06-D3(BJ)": {"highest_filled": -4.91, "lowest_empty": -2.81}}, "dipole_e_Å": 0.43}, {"state": "the leaving gas", "is": "a molecule of H₂O", "lengths_Å": {"O91–H90": 0.96}, "stiff_vibrations_per_cm": [1636, 3782, 3887], "bonded_neighbours_Å": {"H90": "O91 0.96", "O91": "H93 0.96, H90 0.96"}, "hirshfeld_charges_e": {"H90": 0.15, "O91": -0.31}, "homo_lumo_gap_eV": {"r²SCAN+rVV10": 7.19, "HSE06-D3(BJ)": 7.95}}]}, "structures": {"about": "Positions in Å of the reacting groups and the atoms that hold them, with the vacuum along +z. The minima and saddles are r²SCAN+rVV10's. The slab is periodic in its plane, so two bonded atoms may be printed a cell apart.", "the path's start": "Si33 0.01 5.43 12.51; Si36 2.71 2.73 12.26; Si41 4.15 6.71 13.71; Si48 1.45 4.02 13.80; Si49 3.30 4.93 15.01; Si52 4.96 3.20 14.90; Si56 0.51 2.18 14.95; N73 3.19 5.36 16.68; F89 1.07 6.75 17.98; H90 0.40 6.08 17.77; O91 -0.63 5.05 17.47; H92 -0.44 4.15 17.09; H93 -1.40 5.39 16.99", "the saddle": "Si33 -0.01 5.45 12.48; Si36 2.76 2.74 12.27; Si41 4.17 6.73 13.71; Si48 1.37 3.96 13.75; Si49 3.53 4.95 15.07; Si52 5.01 3.10 14.89; Si56 0.43 2.18 14.98; N73 3.63 5.37 16.72; F89 2.19 7.53 15.80; H90 1.35 6.59 16.06; O91 0.79 5.66 16.23; H92 1.61 4.91 15.13; H93 -0.11 5.80 15.90", "the path's end": "Si33 -0.06 5.43 12.41; Si36 2.71 2.72 12.23; Si41 4.24 6.73 13.91; Si48 1.31 3.97 13.63; Si49 4.06 5.13 15.71; Si52 5.10 3.09 15.00; Si56 0.49 2.24 15.00; N73 5.01 5.63 17.08; F89 2.64 5.01 16.51; H90 0.90 5.63 16.95; O91 -0.04 5.55 17.13; H92 2.25 4.92 14.29; H93 -0.44 6.33 16.73"}, "run_times": ["search for the step's paths with the learned potential PET-MAD and D3(BJ) (93 atoms): 8,078 s on 16 vCPUs (AMD EPYC).", "starts for a second search with the learned potential PET-MAD and D3(BJ) (93 atoms): 309 s on 8 vCPUs (AMD EPYC).", "searches for saddles and their ends with a learned potential, and not DFT (93 atoms): 122 s on one shared H100.", "search for the lowest product with the learned potential PET-MAD and D3(BJ), 2 runs (90 to 93 atoms): 276 to 512 s each on 16 vCPUs (AMD EPYC).", "first guesses at the step's saddles with the learned potential PET-MAD and D3(BJ) (90 atoms): 236 s on 16 vCPUs (AMD EPYC).", "relaxations with a learned potential, and not DFT (90 atoms): 32 s on one shared H100.", "checks of the proposed structures with the learned potential PET-MAD and D3(BJ) (90 atoms): 20 s on 8 vCPUs (Intel Xeon).", "search for adsorbed complexes with the learned potential PET-MAD and D3(BJ), 3 runs (93 atoms): 400 to 609 s each on 16 vCPUs (AMD EPYC, Intel Xeon).", "single points of a molecule or a capped cluster in HSE06-D3(BJ), ωB97M-V, r²SCAN+rVV10, in a triple-zeta basis, in PySCF, 5 runs (27 to 32 atoms): 235 to 511 s each on 16 vCPUs (AMD EPYC, Intel Xeon).", "single points of a molecule or a capped cluster in HSE06-D3(BJ), ωB97M-V, r²SCAN+rVV10, in a triple-zeta basis, in PySCF, 3 runs (2 to 3 atoms): 10 to 12 s each on 8 vCPUs (AMD EPYC, Intel Xeon)."]}